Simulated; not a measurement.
{"formula": "WMo2Se2S4", "space_group": "P3m1", "property": "band gap under pressure", "method": {"name": "r²SCAN+rVV10, from cells of slightly less and more volume with the shape and atoms relaxed, at 0 K", "program": "dft", "known_error": "In our tests of r²SCAN on nine mostly stiff crystals without moments, the gap's dE/d ln V was on average 1.0 eV from the measured one and its dE/dP 7 meV per GPa, though a soft crystal's error per GPa can be many times that."}, "notes": ["Its molecules, chains or layers are only weakly bound to one another, so the modulus, and any slope per GPa, is rough.", "The slopes leave out spin–orbit coupling, which can change them.", "The remaining notes are on the crystal's structure and ground state.", "With spin–orbit coupling a gap in r²SCAN+rVV10 is usually too narrow, so it needn't be nearer the real one than the gap without."], "caution": "Some of these results are doubtful; see the notes after them.", "values": {"gap_slope_with_pressure_meV_per_GPa": 49.1, "gap_slope_with_log_volume_eV": -1.78, "least_direct_gap_slope_with_log_volume_eV": -1.78, "hydrostatic_bulk_modulus_GPa": 36.2}, "structure": {"cell": {"a": 3.214, "c": 19.592}, "sites": [["W", "1a", 0, 0, 0], ["Mo", "1a", 0, 0, 0.3573], ["Mo", "1b", "1/3", "2/3", 0.6729], ["Se", "1b", "1/3", "2/3", 0.0866], ["Se", "1b", "1/3", "2/3", 0.9134], ["S", "1a", 0, 0, 0.5942], ["S", "1a", 0, 0, 0.7517], ["S", "1b", "1/3", "2/3", 0.2786], ["S", "1b", "1/3", "2/3", 0.436]], "relaxed_in": "r²SCAN+rVV10", "starting_structure": "a calculated one from the Alexandria database"}, "ground_state": {"method": "r²SCAN+rVV10", "program": "dft", "energy_above_hull_meV_per_atom": 41, "band_gap_eV": 0.72, "band_gap_with_spin_orbit_eV": 0.49, "magnetic_order": "none"}, "notes_on_the_results": {"notes": ["With 2% less and more volume (steps of 0.02 in ln V), and the shape and atoms relaxed, the pressure changes by +0.83 and −0.62 GPa, which is a bulk modulus of 36.2 GPa. Each 1% of volume changes a by 0.10% and c by 0.79%.", "The r²SCAN+rVV10 gap changes by +36 meV when squeezed and by −35 meV when stretched, so dE/d ln V is −1.78 eV and dE/dP is 49.1 meV per GPa.", "The gap stays direct, so the least direct gap has nearly the same slope.", "Its elastic constants didn't settle whether the structure is mechanically stable, and these results are for it with its symmetry kept.", "The remaining notes are on the crystal's structure and ground state.", "Another structure of this formula, one from the Materials Project in space group P3m1 too but with its atoms arranged differently, lies 6 meV per atom below the crystal.", "At its size, the gap in r²SCAN+rVV10 is typically 20 to 40% too narrow, by our tests, and can be under half the real one."]}, "run_times": {"this_property": ["r²SCAN+rVV10 relaxation in a fixed cell, 5 runs (9 atoms, 288 k-points): from 7 s (1 step) to 19 s (5 steps) on 16 vCPUs (AMD EPYC), summing to 72 s.", "r²SCAN+rVV10 single point with band energies, 3 runs (9 atoms, 200 k-points, bands at 28 k-points): 15 to 16 s each on 4 vCPUs (AMD EPYC), summing to 46 s.", "Together these used 22 vCPU-minutes."]}}